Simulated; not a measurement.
{"formula": "GaAlO3", "space_group": "C2/m", "property": "Seebeck coefficient against doping and temperature", "of": {"carriers": "holes"}, "method": {"name": "Boltzmann equation at a constant relaxation time, on HSE06's bands with spin–orbit coupling, as our own script fitted them to its levels and r²SCAN's", "program": "The DFT code and BoltzTraP2 26.3.1"}, "notes": ["BoltzTraP2 interpolated the bands from 334 k-points that symmetry leaves distinct, and misses further points near the edges by about 1 meV.", "Each mass is that of one parabolic band with as many holes and the same conductivity or Seebeck coefficient.", "The values without an axis are for grains of all orientations side by side. In so low a symmetry the axes are the conductivity's principal ones, which are found anew at each doping and temperature.", "While one sign of carrier conducts, the coefficient depends on how the relaxation time changes with energy, and not on its length. The second set of values has scattering in proportion to the density of states, which in doped crystals missed measurements by more, nearly always falling short, and sometimes had the wrong sign.", "Doping only moves the Fermi level in the static crystal's bands, which is crude at 10²¹ per cm³. Phonon drag and polarons are left out, and whether the crystal can be so doped or so heated isn't calculated.", "The remaining notes are on the crystal's structure and ground state.", "The gap in r²SCAN is typically 20 to 30% too narrow, by our tests."], "caution": "Some of these results are doubtful; see the notes after them.", "values": {"net_doping_per_cm3": [1e+18, 1e+19, 1e+20, 1e+21], "seebeck_coefficient_microvolt_per_K": {"300 K": [712, 514, 319, 148], "600 K": [796, 597, 399, 204], "900 K": [828, 630, 432, 233]}, "seebeck_coefficient_with_scattering_by_density_of_states_microvolt_per_K": {"300 K": [640, 443, 249, 92], "600 K": [742, 543, 347, 165], "900 K": [794, 596, 399, 207]}, "seebeck_coefficient_by_axis_microvolt_per_K": {"best conducting": {"300 K": [725, 527, 332, 158], "600 K": [800, 602, 404, 206], "900 K": [826, 628, 429, 229]}, "second": {"300 K": [681, 483, 288, 120], "600 K": [772, 574, 376, 188], "900 K": [818, 620, 422, 251]}, "third": {"300 K": [720, 522, 326, 150], "600 K": [808, 610, 412, 219], "900 K": [845, 647, 449, 228]}}, "conductivity_over_relaxation_time_1e18_per_ohm_m_s": {"300 K": [0.0084, 0.084, 0.85, 9.0], "600 K": [0.0084, 0.084, 0.84, 8.3], "900 K": [0.0076, 0.076, 0.76, 7.3]}, "conductivity_over_relaxation_time_by_axis_1e18_per_ohm_m_s": {"best conducting": {"300 K": [0.014, 0.14, 1.4, 16], "600 K": [0.015, 0.15, 1.5, 15], "900 K": [0.014, 0.14, 1.4, 13]}, "second": {"300 K": [0.0072, 0.072, 0.7, 6.1], "600 K": [0.0056, 0.056, 0.56, 5.1], "900 K": [0.0047, 0.047, 0.46, 4.4]}, "third": {"300 K": [0.0043, 0.043, 0.44, 4.8], "600 K": [0.0046, 0.046, 0.46, 4.7], "900 K": [0.0045, 0.045, 0.45, 4.4]}}, "fermi_level_below_the_valence_band_top_eV": {"300 K": [-0.14, -0.08, -0.02, 0.06], "600 K": [-0.35, -0.23, -0.11, 0.03], "900 K": [-0.57, -0.39, -0.21, -0.02]}, "conductivity_mass_in_electron_masses": {"300 K": [3.3, 3.3, 3.3, 3.1], "600 K": [3.4, 3.4, 3.4, 3.4], "900 K": [3.7, 3.7, 3.7, 3.8]}, "seebeck_mass_in_electron_masses": {"300 K": [5.4, 5.4, 5.5, 6.0], "600 K": [5.2, 5.2, 5.2, 5.0], "900 K": [4.5, 4.5, 4.4, 4.2]}, "highest_power_factor_over_relaxation_time_1e10_W_per_m_K2_s": {"300 K": 20, "600 K": 35, "900 K": 40}, "doping_at_that_power_factor_per_cm3": {"300 K": 1e+21, "600 K": 1e+21, "900 K": 1e+21}, "seebeck_coefficient_at_that_power_factor_microvolt_per_K": {"300 K": 148, "600 K": 204, "900 K": 233}, "gap_of_these_bands_eV": 5.14}, "structure": {"cell": {"a": 12.003, "b": 2.954, "c": 5.724, "beta": 104.26}, "sites": [["Ga", "4i", 0.0915, 0, 0.2969], ["Al", "4i", 0.3399, 0, 0.1816], ["O", "4i", 0.1651, 0, 0.6174], ["O", "4i", 0.1751, 0, 0.0611], ["O", "4i", 0.4988, 0, 0.2409]], "relaxed_in": "r²SCAN", "starting_structure": "an ordered model of a disordered alloy, made by putting other elements into a structure from the Materials Project or the Crystallography Open Database and relaxing it with the learned potential PET-OMat"}, "ground_state": {"method": "r²SCAN", "program": "dft", "energy_above_hull_meV_per_atom": 2, "magnetic_order": "none"}, "notes_on_the_results": {"notes": ["The bands are r²SCAN's, corrected by a fit to HSE06's own levels at 60 k-points. Near the edges the fit misses a point that is left out of it by about 3 meV, on average.", "The bands have a gap of 5.14 eV, against a gap of 3.99 eV in r²SCAN with spin–orbit coupling.", "Within 0.3 eV of their top, the valence bands have maxima at the zone-boundary point k = (1, 0, −0.5) (one valley) and at Γ (one valley, 0.06 eV lower). Here k is in the reciprocal axes of the conventional cell. Valleys with a barrier of under 15 meV between them count as one.", "The highest power factor is sought among the dopings of 10¹⁷ to 10²¹ per cm³ that give the coefficient the carriers' own sign, and leave the Fermi level within 0.5 eV of the gap. At 300, 600 and 900 K it is still rising at one of those limits."], "on_the_method": {"known_error": "In our only tests with gaps over 1 eV in r²SCAN, on three oxides and TiCoSb, whose gaps reach 2.2 eV, it fell short of all 14 measured coefficients, typically by a third."}}, "run_times": {"this_property": ["r²SCAN+SOC single point with band energies, 5 runs (10 atoms, 96 k-points): from 6 s (bands at 42 k-points) to 14 s (bands at 182 k-points) on 16 vCPUs (AMD EPYC), summing to 46 s.", "Gaussian-process model of a hybrid's correction to the bands, 3 runs: 1 to 2 s each on 4 vCPUs (AMD EPYC), summing to 5 s.", "HSE06+SOC single point with band energies, 2 runs (10 atoms, 80 k-points, light settings): 41 s (bands at 18 k-points) and 47 s (bands at 14 k-points) on 16 vCPUs (AMD EPYC).", "BoltzTraP2, band interpolation and Boltzmann transport (10 atoms, 6 bands, 334 irreducible k-points): 10 s on 4 vCPUs (AMD EPYC).", "BoltzTraP2, band interpolation and search for valleys (10 atoms, 6 bands, 334 irreducible k-points): 6 s on 4 vCPUs (AMD EPYC).", "Together these used 37 vCPU-minutes."]}}